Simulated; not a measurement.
{"formula": "Cu2TiSe3", "space_group": "P2_1/m", "property": "relaxed structure and formation energy", "method": {"name": "r²SCAN+rVV10", "program": "dft", "known_error": "On layered crystals in our tests, it missed measured formation enthalpies by 0.08 eV per atom and volumes by 1.9% on average. Its competing phases and elements may have used any of our builds. Put on one zero, their energies agreed within 0.13 meV per atom in nine of ten, but about one magnetic run in fifty ended in another state."}, "notes": ["A learned potential took the relaxation's first steps, and DFT finished it. No distortion of lower symmetry was looked for, except any that an order of spins or orbitals brings, so the crystal may be unstable against one.", "The hull is built from a list of measured and predicted phases of these elements, in the same method. Most of those were relaxed by a learned potential and then loosely by DFT, which in a few left the potential's cell as it was.", "In our tests the cohesive energies of 22 transition metals missed by 0.4 eV per atom on average, and a compound carries its elements' errors in proportion.", "A label such as Cu1 counts that element's sites, in the structure's order.", "The formation energy is relative to fcc Cu, ω-Ti (lower in r²SCAN+rVV10 than its usual form) and trigonal Se.", "r²SCAN+rVV10 puts Cu's and Ag's filled d levels too high, so such a compound's gap is typically 0.6 to 1.1 eV too narrow, and can close."], "caution": "Some of these results are doubtful; see the notes after them.", "structure": {"cell": {"a": 6.97, "b": 3.629, "c": 9.771, "beta": 101.32}, "sites": [["Cu", "2e", 0.059, 0.25, 0.4263], ["Cu", "2e", 0.5939, 0.25, 0.0813], ["Ti", "2e", 0.2386, 0.25, 0.7089], ["Se", "2e", 0.5727, 0.25, 0.827], ["Se", "2e", 0.7169, 0.25, 0.4812], ["Se", "2e", 0.9388, 0.25, 0.1765]], "relaxed_in": "r²SCAN+rVV10", "before_relaxation": {"source": "a calculated one from the Alexandria database", "space_group": "P2_1/m", "cell": {"a": 7.417, "b": 3.658, "c": 10.221, "beta": 105.15}, "sites": [["Cu", "2e", 0.0531, 0.25, 0.4301], ["Cu", "2e", 0.591, 0.25, 0.0831], ["Ti", "2e", 0.2402, 0.25, 0.7084], ["Se", "2e", 0.565, 0.25, 0.833], ["Se", "2e", 0.7248, 0.25, 0.4752], ["Se", "2e", 0.9252, 0.25, 0.1853]]}}, "values": {"formation_energy_eV_per_atom": -0.729, "energy_above_hull_meV_per_atom": 32, "cohesive_energy_eV_per_atom": 4.28, "band_gap_eV": 0.26, "gap_is_direct": false, "least_direct_gap_eV": 0.3, "density_g_per_cm3": 5.65, "volume_Å3_per_atom": 20.19, "magnetic_order": "none", "dimensions_of_bonding": 2, "is_polar": false, "nearest_neighbours_Å": {"Ti–Se": 2.39, "Cu–Se": 2.4}, "neighbours": {"Cu1": "4 Se (1 at 2.42, 2 at 2.45 and 1 at 2.55 Å), 2 Cu at 2.55 Å and 3 Ti (1 at 2.80 and 2 at 2.87 Å) [CuSe₄ tetrahedron, angles 93 to 119°]", "Cu2": "4 Se (1 at 2.40, 2 at 2.42 and 1 at 2.46 Å), 2 Cu at 2.59 Å and 2 Ti at 2.81 Å [CuSe₄ tetrahedron, angles 97 to 116°]", "Ti": "5 Se (1 at 2.39, 2 at 2.57 and 2 at 2.66 Å) and 5 Cu (1 at 2.80, 2 at 2.81 and 2 at 2.87 Å)", "Se1": "1 Ti at 2.39 Å and 3 Cu (2 at 2.42 and 1 at 2.46 Å)", "Se2": "3 Cu (2 at 2.45 and 1 at 2.55 Å) and 2 Ti at 2.66 Å", "Se3": "2 Cu at 2.40 and 2.42 Å and 2 Ti at 2.57 Å"}, "shortest_distances_of_other_pairs_Å": {"Ti–Ti": 3.63}, "lowest_mixture_of_other_formulas": [{"formula": "Cu4TiSe4", "space_group": "I-42m", "share_of_atoms": 0.75, "formation_energy_eV_per_atom": -0.565, "structure_is_by_analogy": true}, {"formula": "TiSe2", "space_group": "P-3m1", "share_of_atoms": 0.25, "formation_energy_eV_per_atom": -1.304, "structure_is_from": "the Materials Project"}], "energy_above_that_mixture_meV_per_atom": 21}, "notes_on_the_results": {"notes": ["With a gap as narrow as this crystal's, r²SCAN+rVV10 can put the wrong valley lowest, as it does in Ge.", "Through its 4 Se, Cu1 shares edges with 2 Cu and 3 Ti, and corners with 3 Cu (Cu–Se–Cu 96 to 121°) and 2 Ti. Through its 4 Se, Cu2 shares edges with 2 Cu and 2 Ti, and corners with 3 Cu (Cu–Se–Cu 97 to 121°) and 1 Ti. Through its 5 Se, Ti shares edges with 5 Cu and 2 Ti, and corners with 3 Cu.", "The strongest bonds, judged by their lengths, form layers, and the shortest contact between those is Se–Se at 3.61 Å.", "The crystal lies 32 meV per atom above another structure of this formula, one built by analogy with a form of Cu₂TiTe₃, in space group C2/m. That structure has a formation energy of −0.761 eV per atom and 19.1 Å³ per atom, and is listed with 12 atoms in its primitive cell. On its own mesh of k-points, that structure's gap is 0.3 eV in r²SCAN+rVV10 (a full calculation, which looks between those k-points, may find it up to 1 eV narrower, or closed).", "No moments survive from a start with parallel spins.", "The band gap is indirect, from the zone-boundary point k = (0.5, 0, 0) to a point near k = (0.15, 0, −0.4). The least direct gap lies at a point near k = (0.21, 0, −0.38). Here k is in the reciprocal axes of the conventional cell."]}, "run_times": {"relaxation_and_ground_state": ["The learned potential PET-MAD, first guess at the structure, which DFT may not use (12 atoms): 14 s on 4 vCPUs (AMD EPYC).", "r²SCAN+rVV10 single point, 3 runs (12 atoms, 48 k-points): from 14 s (light settings) to 24 s (spin-polarised) on 4 vCPUs, summing to 53 s.", "r²SCAN+rVV10 single point (12 atoms, 192 k-points): 12 s on 16 vCPUs (AMD EPYC).", "r²SCAN+rVV10 relaxation, 2 runs (12 atoms): 11 s (150 k-points, 2 steps) and 14 s (72 k-points, 7 steps) on 16 vCPUs (AMD EPYC).", "r²SCAN+rVV10 single point with band energies, 2 runs (12 atoms, 100 k-points): 8 s (bands at 17 k-points) and 16 s (bands at 157 k-points) on 16 vCPUs (AMD EPYC).", "r²SCAN+rVV10 single point with band energies (12 atoms, 100 k-points, bands at 11 k-points): 18 s on 4 vCPUs (Intel Xeon).", "Together these used 22 vCPU-minutes."]}}